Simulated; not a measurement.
{"material": "amorphous Si₀.₇Zr₀.₃O₂ on monolayer WS₂", "family": "amorphous insulators on monolayer channels", "design": {"channel": "WS2", "host": "Si", "guest": "Zr", "share": 0.3, "nitrogen": 0}, "what": "one periodic stack of amorphous Si₀.₇Zr₀.₃O₂ and monolayer WS₂, with two interfaces", "formula": "W12Zr12H8O84S24Si28", "method": "A stack is periodic, with one perfect trigonal prismatic sheet of 12 formula units between the two faces of a film of the insulator. The film was melted and quenched alone by the learned potential PET-MAD, with every mass set to 25 u, and four hydrogens on each face, which extra anions balance (two H₂O in an oxide). Restraints kept it within 21 Å, the anions apart, and each hydrogen on an anion near its face. That potential, with D3's dispersion, laid the sheet on the film and set the stack's height. Then r²SCAN+rVV10 relaxed its atoms for up to about eight steps at Γ, and r²SCAN at one other k-point lined up the sheet and the film's middle by the potentials at their atoms. The insulator's edges are medians over 6 cells of the glass alone, which PET-MAD quenched and r²SCAN relaxed. They are from PBE0 with 1/ε∞ of exact exchange, in one snapshot of PET-MAD's zero-point and 300 K vibrations. The sheet is cut from the 2H crystal, as r²SCAN+rVV10 relaxes that. Its edges are the free sheet's in HSE06, each moved as spin–orbit coupling moves r²SCAN's. The code is our DFT code, but for the crystal, the spin–orbit shifts and the glass's ε∞, which are VASP's.", "check_against_measurements": {"summary": "This method failed its check, against 20 barriers for holes by photoemission on MoS₂ and WS₂ of one or more layers. A change of insulator was 1.31 eV off (root mean square), where 0.5 was allowed and predicting no change gives 1.28. The values were 1.0 eV off, and the worst, one each of TiO₂ and ZnO, 2.5 eV. Three changes of channel on silica were 0.95 eV off, against 0.57. Six conduction edges by internal photoemission were from 0.4 eV too low to 1.4 eV too high. These figures are from before hydrogen was tethered to the anions in the melt. The channel's gap, which the barrier for electrons subtracts, is unchecked, as are the density, the permittivity and the bonds.", "properties": {}}, "caveats": ["The barriers rest on the dipoles of the film's faces, which the potential and the assumed amount of hydrogen set, and the standard errors leave that out. The potential feels no long-range field, and nothing keeps a film unpolarised. So a stack's barriers are for the film's middle, between faces whose own can differ by 2 eV. An insulator that is grown on a sheet may meet it quite differently, and its screening of the sheet's gap isn't included.", "A stack has a gap if r²SCAN gives it over 0.3 eV at its one k-point. The others are averaged in, and the mean is unsound if they are the majority.", "By our own rule, a cell is partly crystallised if its cations' strongest Bragg peak is over half a perfect crystal's. Glassy ones have 0.15 to 0.4 of it, and some lie between.", "The hybrid's gaps of these glasses can miss those of real films by about 2 eV either way. Silica's is 9.9 eV against a measured 8.9 (Afanas'ev and Stesmans, 2000).", "The quick quench leaves defects in some films, such as molecules of water, or silicon with under four anions."], "against_photoemission": "This very pair wasn't compared. In the check's SiO₂ on monolayer WS₂, the barrier for holes is 0.97 eV above one group's measured value. In the check's SiO₂ on multilayer WS₂, the insulator's conduction edge over the channel's valence edge is 0.59 eV above one group's measured value, and the barrier for holes is 0.85 eV above one group's measured value. This design may miss by another amount.", "this_stack": {"electron_barrier_ev": 2.252, "hole_barrier_ev": 3.847, "r2scan_gap_at_one_k_point_ev": 2.486}, "mean_of_all_stacks": {"electron_barrier_ev": 2.302, "hole_barrier_ev": 3.799, "percent_with_a_gap": 100.0}, "partly_crystallised": false, "strongest_bragg_peak_of_the_cations": 0.233, "closest_pair_across_without_hydrogen": {"atoms": "S–O", "angstrom": 3.0}, "hydrogens_on_no_anion": 0, "oxygens_with_two_or_more_hydrogens": 1, "silicons_with_under_four_anions": 0, "quench_ps": 13.8, "structure_from_learned_potential": {"lattice_angstrom": [[10.97, 0.0, 0.0], [-5.485, 9.5, 0.0], [0.0, 0.0, 27.873]], "sites_fractional": [["W", 0.1812, 0.6793, 0.0511], ["S", 0.8476, 0.3458, 0.996], ["S", 0.8479, 0.347, 0.1082], ["W", 0.3474, 0.0129, 0.0517], ["S", 0.0134, 0.6784, 0.9956], ["S", 0.0157, 0.68, 0.1066], ["W", 0.1811, 0.1794, 0.0523], ["S", 0.847, 0.8458, 0.9961], ["S", 0.8485, 0.8458, 0.1082], ["W", 0.3476, 0.5126, 0.0523], ["S", 0.0143, 0.1789, 0.9963], ["S", 0.0144, 0.1796, 0.1083], ["W", 0.5137, 0.8457, 0.0521], ["S", 0.181, 0.5118, 0.9958], ["S", 0.1809, 0.5143, 0.1078], ["W", 0.5141, 0.3462, 0.0523], ["S", 0.1807, 0.0129, 0.9958], ["S", 0.1806, 0.0117, 0.1079], ["W", 0.6811, 0.6797, 0.0524], ["S", 0.3477, 0.346, 0.9962], ["S", 0.3477, 0.3464, 0.1084], ["W", 0.8485, 0.0123, 0.0524], ["S", 0.5144, 0.6797, 0.9963], ["S", 0.5142, 0.6803, 0.1082], ["W", 0.6816, 0.1806, 0.0522], ["S", 0.3484, 0.8469, 0.9955], ["S", 0.3461, 0.8459, 0.1072], ["W", 0.8475, 0.5122, 0.0519], ["S", 0.515, 0.1801, 0.9962], ["S", 0.514, 0.1788, 0.1081], ["W", 0.014, 0.8461, 0.0515], ["S", 0.6805, 0.513, 0.9965], ["S", 0.6822, 0.5131, 0.1083], ["W", 0.0141, 0.346, 0.0522], ["S", 0.6816, 0.0131, 0.997], ["S", 0.6812, 0.0134, 0.1077], ["Si", 0.0992, 0.989, 0.5587], ["O", 0.0569, 0.5265, 0.2573], ["O", 0.445, 0.7289, 0.2853], ["O", 0.1773, 0.942, 0.5173], ["O", 0.662, 0.2049, 0.5274], ["O", 0.185, 0.709, 0.5017], ["O", 0.6904, 0.0815, 0.6486], ["Si", 0.3777, 0.6116, 0.3271], ["Si", 0.3422, 0.8011, 0.7982], ["O", 0.1758, 0.1594, 0.5558], ["Si", 0.1205, 0.8046, 0.4809], ["Si", 0.5202, 0.4663, 0.6166], ["Si", 0.5147, 0.1086, 0.3276], ["O", 0.6637, 0.6488, 0.5066], ["O", 0.2881, 0.6573, 0.362], ["O", 0.9589, 0.9316, 0.7321], ["O", 0.4468, 0.3369, 0.655], ["O", 0.4303, 0.0893, 0.6027], ["O", 0.3384, 0.3473, 0.4082], ["Si", 0.857, 0.1487, 0.6359], ["Zr", 0.3337, 0.8252, 0.3987], ["O", 0.648, 0.4192, 0.4747], ["O", 0.5189, 0.8915, 0.1974], ["O", 0.7488, 0.7077, 0.4104], ["Zr", 0.5897, 0.6807, 0.8106], ["O", 0.0015, 0.821, 0.8979], ["O", 0.409, 0.3007, 0.7485], ["O", 0.9495, 0.7145, 0.8088], ["Zr", 0.6003, 0.1948, 0.6554], ["O", 0.9754, 0.9161, 0.3408], ["O", 0.854, 0.231, 0.4203], ["O", 0.36, 0.8153, 0.7397], ["Si", 0.982, 0.3911, 0.4355], ["O", 0.4564, 0.7574, 0.8178], ["O", 0.9159, 0.4805, 0.7714], ["O", 0.1767, 0.6886, 0.8097], ["O", 0.9496, 0.9599, 0.4338], ["O", 0.9986, 0.7148, 0.2984], ["Zr", 0.461, 0.1128, 0.5158], ["Zr", 0.0755, 0.3694, 0.2806], ["O", 0.9363, 0.9102, 0.5463], ["O", 0.9231, 0.0577, 0.658], ["O", 0.4239, 0.5369, 0.6106], ["Si", 0.9063, 0.7926, 0.3016], ["O", 0.1297, 0.2239, 0.4691], ["O", 0.5044, 0.6093, 0.3574], ["Zr", 0.8162, 0.8504, 0.4863], ["Si", 0.7967, 0.5232, 0.6092], ["Si", 0.0289, 0.6482, 0.7802], ["O", 0.3949, 0.6816, 0.5421], ["O", 0.9527, 0.5948, 0.6298], ["O", 0.9057, 0.859, 0.249], ["O", 0.4221, 0.9625, 0.8174], ["Si", 0.9538, 0.0115, 0.3802], ["O", 0.2208, 0.7991, 0.2424], ["O", 0.53, 0.4068, 0.563], ["O", 0.4736, 0.1059, 0.4442], ["Zr", 0.0556, 0.4889, 0.6387], ["O", 0.884, 0.1707, 0.5793], ["O", 0.0892, 0.7261, 0.7286], ["O", 0.7459, 0.6771, 0.3162], ["O", 0.7386, 0.2095, 0.7981], ["O", 0.2718, 0.8436, 0.654], ["O", 0.683, 0.2925, 0.7171], ["O", 0.3109, 0.4218, 0.5254], ["O", 0.1469, 0.9634, 0.6118], ["O", 0.5196, 0.0953, 0.2703], ["O", 0.6057, 0.5818, 0.7526], ["Si", 0.7535, 0.3451, 0.7697], ["O", 0.6638, 0.1566, 0.3539], ["O", 0.1798, 0.1885, 0.6934], ["O", 0.7497, 0.9829, 0.4927], ["O", 0.9412, 0.2996, 0.6632], ["O", 0.1817, 0.8485, 0.427], ["O", 0.0427, 0.2291, 0.2312], ["O", 0.7314, 0.9155, 0.7875], ["O", 0.8024, 0.4994, 0.8926], ["O", 0.6431, 0.4666, 0.381], ["Zr", 0.4222, 0.8831, 0.2576], ["O", 0.8002, 0.5448, 0.5516], ["O", 0.2691, 0.4578, 0.3055], ["Si", 0.248, 0.261, 0.5099], ["Si", 0.9022, 0.9844, 0.7788], ["Zr", 0.8102, 0.566, 0.4341], ["O", 0.9695, 0.1433, 0.7547], ["Si", 0.2932, 0.9922, 0.6354], ["Si", 0.0606, 0.6745, 0.2511], ["Zr", 0.4746, 0.2792, 0.4165], ["O", 0.3704, 0.234, 0.4895], ["O", 0.7254, 0.3539, 0.6178], ["Si", 0.5314, 0.4284, 0.7801], ["Si", 0.3219, 0.5297, 0.5663], ["O", 0.1685, 0.4852, 0.5861], ["Zr", 0.6269, 0.0155, 0.8209], ["O", 0.9683, 0.9602, 0.8272], ["O", 0.6775, 0.018, 0.8855], ["O", 0.9679, 0.3755, 0.4926], ["O", 0.9438, 0.5056, 0.414], ["O", 0.2004, 0.5941, 0.686], ["Si", 0.2314, 0.7476, 0.702], ["Si", 0.3428, 0.2345, 0.6975], ["O", 0.9553, 0.6536, 0.2065], ["Si", 0.1742, 0.2911, 0.415], ["Si", 0.3573, 0.7723, 0.5067], ["Si", 0.8122, 0.1689, 0.3652], ["Si", 0.6521, 0.617, 0.3644], ["O", 0.4457, 0.1923, 0.3517], ["Si", 0.9164, 0.8022, 0.8486], ["O", 0.9497, 0.7251, 0.4767], ["O", 0.6844, 0.5665, 0.632], ["Si", 0.0143, 0.0859, 0.706], ["O", 0.4223, 0.9244, 0.5299], ["O", 0.1278, 0.411, 0.4133], ["O", 0.8134, 0.021, 0.365], ["O", 0.7472, 0.728, 0.8547], ["O", 0.6508, 0.391, 0.7974], ["Si", 0.6534, 0.5058, 0.5245], ["Zr", 0.8202, 0.1793, 0.5142], ["O", 0.9255, 0.278, 0.3279], ["O", 0.4748, 0.4736, 0.8268], ["O", 0.0871, 0.1711, 0.3751], ["O", 0.3529, 0.0918, 0.6859], ["O", 0.4216, 0.7869, 0.4534], ["O", 0.4178, 0.9386, 0.3394], ["H", 0.0376, 0.2167, 0.1969], ["H", 0.5373, 0.8194, 0.1861], ["H", 0.9367, 0.9581, 0.2478], ["H", 0.9306, 0.7267, 0.2047], ["H", 0.9845, 0.7319, 0.9107], ["H", 0.7544, 0.4697, 0.8621], ["H", 0.7347, 0.5055, 0.913], ["H", 0.6895, 0.0173, 0.9198]]}, "structure_after_r2scan": {"lattice_angstrom": [[10.97, 0.0, 0.0], [-5.485, 9.5, 0.0], [0.0, 0.0, 27.873]], "sites_fractional": [["W", 0.2029, 0.6331, 0.0501], ["S", 0.869, 0.2996, 0.9947], ["S", 0.87, 0.3006, 0.1075], ["W", 0.3694, 0.9665, 0.0511], ["S", 0.0354, 0.6334, 0.9942], ["S", 0.0375, 0.6326, 0.1067], ["W", 0.2031, 0.1333, 0.0512], ["S", 0.8687, 0.7994, 0.995], ["S", 0.8699, 0.8003, 0.1075], ["W", 0.3695, 0.4665, 0.051], ["S", 0.0366, 0.1331, 0.9947], ["S", 0.0365, 0.1339, 0.1074], ["W", 0.5353, 0.7996, 0.0509], ["S", 0.203, 0.4657, 0.9943], ["S", 0.2027, 0.4672, 0.107], ["W", 0.5357, 0.2995, 0.0514], ["S", 0.2028, 0.9667, 0.9948], ["S", 0.2027, 0.9661, 0.1075], ["W", 0.7026, 0.6338, 0.0514], ["S", 0.3696, 0.2996, 0.9949], ["S", 0.3693, 0.3002, 0.1076], ["W", 0.8703, 0.9667, 0.0511], ["S", 0.5363, 0.6333, 0.9948], ["S", 0.5354, 0.6335, 0.1075], ["W", 0.7027, 0.134, 0.0514], ["S", 0.37, 0.8008, 0.9942], ["S", 0.3679, 0.7985, 0.1069], ["W", 0.8697, 0.4666, 0.051], ["S", 0.5362, 0.1336, 0.9949], ["S", 0.5356, 0.1329, 0.1078], ["W", 0.036, 0.7997, 0.0511], ["S", 0.7018, 0.4665, 0.9953], ["S", 0.7033, 0.4668, 0.1076], ["W", 0.036, 0.3, 0.0508], ["S", 0.7033, 0.9672, 0.9954], ["S", 0.7033, 0.9664, 0.107], ["Si", 0.089, 0.0031, 0.559], ["O", 0.0569, 0.5717, 0.2569], ["O", 0.4509, 0.7613, 0.2881], ["O", 0.1691, 0.9571, 0.5182], ["O", 0.6511, 0.2089, 0.5282], ["O", 0.1655, 0.7186, 0.5038], ["O", 0.6764, 0.0815, 0.6492], ["Si", 0.3765, 0.6502, 0.3312], ["Si", 0.33, 0.7961, 0.7934], ["O", 0.1692, 0.1743, 0.5563], ["Si", 0.1103, 0.8202, 0.4812], ["Si", 0.5154, 0.4705, 0.617], ["Si", 0.5197, 0.1444, 0.3296], ["O", 0.6638, 0.6469, 0.5023], ["O", 0.2993, 0.7074, 0.3668], ["O", 0.9516, 0.9314, 0.7302], ["O", 0.4392, 0.3421, 0.6555], ["O", 0.4167, 0.0996, 0.6013], ["O", 0.3311, 0.3645, 0.4102], ["Si", 0.8446, 0.1516, 0.6382], ["Zr", 0.3524, 0.8784, 0.4046], ["O", 0.6343, 0.4137, 0.4749], ["O", 0.5404, 0.9343, 0.2017], ["O", 0.7425, 0.729, 0.4116], ["Zr", 0.5817, 0.6772, 0.8117], ["O", 0.0055, 0.8123, 0.8923], ["O", 0.3998, 0.3009, 0.7488], ["O", 0.9362, 0.7112, 0.803], ["Zr", 0.5885, 0.1971, 0.6545], ["O", 0.9532, 0.9448, 0.3395], ["O", 0.8527, 0.2585, 0.4257], ["O", 0.3459, 0.8106, 0.7349], ["Si", 0.9811, 0.4185, 0.4421], ["O", 0.4452, 0.7526, 0.8124], ["O", 0.9038, 0.4749, 0.768], ["O", 0.1646, 0.6842, 0.8051], ["O", 0.9315, 0.9854, 0.4328], ["O", 0.9974, 0.7587, 0.2958], ["Zr", 0.4499, 0.1171, 0.5168], ["Zr", 0.0703, 0.4144, 0.2834], ["O", 0.9267, 0.9276, 0.5455], ["O", 0.9122, 0.059, 0.6575], ["O", 0.4235, 0.5452, 0.6099], ["Si", 0.8901, 0.8183, 0.3011], ["O", 0.1216, 0.2395, 0.4701], ["O", 0.4977, 0.6341, 0.3607], ["Zr", 0.8066, 0.8639, 0.4847], ["Si", 0.7927, 0.5254, 0.608], ["Si", 0.0163, 0.6429, 0.7759], ["O", 0.3675, 0.6837, 0.5464], ["O", 0.9515, 0.5987, 0.6261], ["O", 0.8707, 0.8763, 0.2491], ["O", 0.4107, 0.9572, 0.813], ["Si", 0.9381, 0.0419, 0.3796], ["O", 0.2362, 0.8434, 0.2476], ["O", 0.5219, 0.4067, 0.5637], ["O", 0.4575, 0.1017, 0.4436], ["Zr", 0.0388, 0.4767, 0.6355], ["O", 0.8752, 0.1878, 0.582], ["O", 0.0748, 0.7181, 0.7238], ["O", 0.7376, 0.6908, 0.3183], ["O", 0.7275, 0.2031, 0.7953], ["O", 0.2603, 0.849, 0.6506], ["O", 0.6666, 0.2909, 0.7163], ["O", 0.3182, 0.436, 0.5236], ["O", 0.1339, 0.9739, 0.6121], ["O", 0.5315, 0.1368, 0.2728], ["O", 0.5991, 0.5803, 0.7538], ["Si", 0.7416, 0.3408, 0.7686], ["O", 0.6665, 0.2148, 0.3601], ["O", 0.1706, 0.1921, 0.6929], ["O", 0.7371, 0.9933, 0.4948], ["O", 0.9275, 0.2979, 0.6685], ["O", 0.1785, 0.8694, 0.4287], ["O", 0.0372, 0.2688, 0.2365], ["O", 0.723, 0.9099, 0.7862], ["O", 0.8328, 0.5011, 0.8839], ["O", 0.6295, 0.4851, 0.3846], ["Zr", 0.4381, 0.9219, 0.2605], ["O", 0.7912, 0.5426, 0.5501], ["O", 0.2595, 0.4967, 0.311], ["Si", 0.2417, 0.2722, 0.5097], ["Si", 0.894, 0.9807, 0.7777], ["Zr", 0.7944, 0.5821, 0.4378], ["O", 0.9595, 0.1406, 0.7546], ["Si", 0.2805, 0.9983, 0.6342], ["Si", 0.0714, 0.7254, 0.2502], ["Zr", 0.4631, 0.2916, 0.4176], ["O", 0.3579, 0.2362, 0.4886], ["O", 0.7239, 0.357, 0.618], ["Si", 0.5232, 0.4262, 0.7809], ["Si", 0.3135, 0.53, 0.5671], ["O", 0.1565, 0.4591, 0.5871], ["Zr", 0.614, 0.0083, 0.818], ["O", 0.9611, 0.9563, 0.8257], ["O", 0.6548, 0.0007, 0.8832], ["O", 0.9658, 0.3943, 0.499], ["O", 0.9366, 0.5294, 0.4217], ["O", 0.1918, 0.5948, 0.6784], ["Si", 0.218, 0.745, 0.6968], ["Si", 0.3337, 0.2375, 0.6976], ["O", 0.986, 0.724, 0.2022], ["Si", 0.1675, 0.3149, 0.4169], ["Si", 0.3365, 0.7765, 0.5096], ["Si", 0.81, 0.2122, 0.369], ["Si", 0.6427, 0.6366, 0.3664], ["O", 0.4283, 0.2072, 0.3532], ["Si", 0.9114, 0.7972, 0.8459], ["O", 0.9409, 0.75, 0.4766], ["O", 0.6807, 0.5688, 0.6311], ["Si", 0.005, 0.0867, 0.7053], ["O", 0.4046, 0.9292, 0.5332], ["O", 0.1265, 0.4389, 0.419], ["O", 0.8014, 0.0597, 0.365], ["O", 0.7429, 0.7236, 0.8543], ["O", 0.6414, 0.387, 0.7978], ["Si", 0.6429, 0.5023, 0.5243], ["Zr", 0.815, 0.1923, 0.5155], ["O", 0.9263, 0.3262, 0.3337], ["O", 0.466, 0.4709, 0.8275], ["O", 0.0759, 0.1994, 0.3763], ["O", 0.3422, 0.0946, 0.6852], ["O", 0.4078, 0.7958, 0.4576], ["O", 0.444, 0.9753, 0.3415], ["H", 0.0545, 0.257, 0.2036], ["H", 0.5829, 0.8805, 0.1915], ["H", 0.9061, 0.976, 0.2467], ["H", 0.9411, 0.7804, 0.2047], ["H", 0.9873, 0.7209, 0.9032], ["H", 0.7598, 0.4785, 0.8602], ["H", 0.7816, 0.4657, 0.9136], ["H", 0.6832, 0.0028, 0.9161]]}, "definitions": "The barrier for holes is the channel's valence edge less the insulator's, and that for electrons is the insulator's conduction edge less the channel's. By our own rule, the glass's valence edge passes over one filled level for every 20 anions, which in oxides usually puts it 0.2 to 0.7 eV under the highest, and with nitrogen can put it further. Its conduction edge passes over up to as many empty levels that are spread over fewer than ten atoms.", "run_times": ["r²SCAN and HSE06 on the channel in our DFT code, 2 runs (3 to 12 atoms): 22 to 28 s each on 16 vCPUs (AMD EPYC, Intel Xeon).", "melt, quench and vibrations of the glass with PET-MAD, 6 runs (111 atoms): 1,100 to 2,789 s each on 4 vCPUs (AMD EPYC, Intel Xeon).", "r²SCAN relaxation of the glass in our DFT code, 6 runs (111 atoms): 137 to 367 s each on 16 vCPUs (AMD EPYC, Intel Xeon).", "levels of the glass in our DFT code, once with HSE06 and twice with dielectric-dependent PBE0, 6 runs (111 atoms): 236 to 490 s each on 16 vCPUs (AMD EPYC, Intel Xeon).", "melt and quench of the film with PET-MAD, 16 runs (132 atoms): 725 to 1,643 s each on 4 vCPUs (AMD EPYC, Intel Xeon).", "relaxation of the sheet on the film with PET-MAD and D3, 16 runs (168 atoms): 282 to 902 s each on 4 vCPUs (AMD EPYC, Intel Xeon).", "r²SCAN+rVV10 relaxation of the stack in our DFT code, 16 runs (168 atoms): 51 to 141 s each on 16 vCPUs (AMD EPYC, Intel Xeon)."]}